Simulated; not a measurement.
{"formula": "PbBiF5", "space_group": "P1", "property": "electric field gradients and quadrupole couplings", "method": {"name": "r²SCAN", "program": "dft", "known_error": "In our tests on 74 crystals, 83 quadrupole couplings of various elements lay typically 10% from the measured ones, and within 25% four times in five, though small ones can be far off."}, "notes": ["The gradients are for atoms at rest. Vzz is the tensor's principal value of largest size. A coupling is the size of eQVzz/h, for the isotope's tabulated quadrupole moment Q (Stone, IAEA, INDC(NDS)-0833, 2021, and for Bi arXiv:2503.19488). A site's number counts its element's sites in the structure's order. The gradients are calculated with harder PAW data than usual, which can change the gradients at elements other than Bi by about a tenth.", "Spin–orbit coupling is left out, which can move the gradients at and beside Pb and Bi. In our tests it moved some heavy elements' by next to nothing, and Bi's in Bi₂Se₃ by over half.", "The remaining notes are on the crystal's structure and ground state.", "Without spin–orbit coupling, the gap in r²SCAN of a compound of Pb, Bi or Po can be far wider than the real one, as it is in PbTe and Bi₂Te₃.", "With spin–orbit coupling a gap in r²SCAN is usually too narrow, so it needn't be nearer the real one than the gap without."], "structure": {"cell": {"a": 4.085, "b": 4.306, "c": 7.076, "alpha": 91.45, "beta": 105.4, "gamma": 118.37}, "sites": [["Pb", "1a", 0, 0, 0], ["Bi", "1a", 0.89, 0.365, 0.5252], ["F", "1a", 0.262, 0.0734, 0.3624], ["F", "1a", 0.2951, 0.603, 0.9115], ["F", "1a", 0.5525, 0.2058, 0.737], ["F", "1a", 0.6951, 0.7739, 0.5406], ["F", "1a", 0.7882, 0.3339, 0.1829]], "relaxed_in": "r²SCAN", "starting_structure": "a calculated one from the Materials Project"}, "values": {"sites": {"Pb": {"Vzz_1e21_V_per_m2": 6.37, "asymmetry": 0.59}, "Bi": {"Vzz_1e21_V_per_m2": -28.3, "asymmetry": 0.77, "Vzz_axis": "at 34° to its shortest bond (to F)", "isotope": "209Bi", "quadrupole_coupling_size_MHz": 288, "highest_NQR_line_MHz": 45.6}, "F1": {"Vzz_1e21_V_per_m2": 7.71, "asymmetry": 0.16}, "F2": {"Vzz_1e21_V_per_m2": -1.9, "asymmetry": 0.58}, "F3": {"Vzz_1e21_V_per_m2": 7.14, "asymmetry": 0.51}, "F4": {"Vzz_1e21_V_per_m2": 7.91, "asymmetry": 0.17}, "F5": {"Vzz_1e21_V_per_m2": 4.7, "asymmetry": 0.55}}}, "ground_state": {"method": "r²SCAN", "program": "dft", "energy_above_hull_meV_per_atom": 53, "magnetic_order": "none"}, "notes_on_the_results": {"notes": ["By Löwdin's projections, Bi's p orbital along the axis of Vzz holds 0.47 electrons, and the two across it 0.41 each on average. These counts move charge from anions to cations, so they compare only between sites with like neighbours, and to about 0.03 electron. In our tests an imbalance of under 0.2 electron followed the gradient poorly."]}, "run_times": {"this_property": ["r²SCAN single point with electric field gradients (7 atoms, 420 k-points, 800 eV cutoff): 82 s on 4 vCPUs (Intel Xeon).", "r²SCAN single point (7 atoms, 420 k-points): 47 s on 4 vCPUs (Intel Xeon).", "Together these used 8.6 vCPU-minutes."]}}